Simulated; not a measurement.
{"formula": "YN", "space_group": "Fm-3m", "property": "relaxed structure and ground state", "method": {"name": "B3LYP", "program": "dft", "in_general": "The crystal is relaxed with density functional theory in a plane-wave PAW code, using B3LYP, a hybrid functional that was fitted to molecules, with a fifth of exact exchange, with spin. DFT starts from a learned potential's guess (PET-MAD or PET-OMat) where that lies near the starting structure, and from the starting structure too where the guess goes far. A few collinear magnetic orders are tried wherever a moment survives, and the relaxation keeps the starting symmetry unless such an order lowers it. All this is at 0 K, for perfectly ordered crystals, without zero-point energy, spin–orbit coupling, a Hubbard U or long-range dispersion forces. Here r²SCAN relaxes each crystal first and searches its magnetic orders. B3LYP then relaxes it again on a coarser k-mesh, and its energy is corrected to the usual mesh by the change that r²SCAN shows between the two. In HSE06, where we tested it, that leaves an error of about 2 meV per atom in an insulator, and up to 20 in a metal. Where both functionals give a crystal no moments and a gap of over 0.15 eV, and r²SCAN shows that the coarser mesh displaces its structure, that is corrected in the same way."}, "structure": {"cell": {"a": 4.925}, "sites": [["Y", "4a", 0, 0, 0], ["N", "4b", 0.5, 0.5, 0.5]], "relaxed_in": "B3LYP", "starting_structure": "a measured one from the Crystallography Open Database", "before_relaxation": {"space_group": "Fm-3m", "cell": {"a": 4.894}, "sites": [["Y", "4a", 0, 0, 0], ["N", "4b", 0.5, 0.5, 0.5]]}}, "values": {"volume_Å3_per_atom": 14.93, "density_g_per_cm3": 5.72, "formation_energy_eV_per_atom": -1.892, "band_gap_eV": 1.61, "least_direct_gap_eV": 2.06, "magnetic_order": "none"}, "measured": ["Measured at an unlisted temperature: a = 4.894 Å (High Temperatures-High Pressures 22, 453, 1990; COD 1538753). The relaxed volume is 1.9% larger."], "notes_on_the_results": {"notes": ["Relaxed YN: space group Fm-3m, 2 atoms in the primitive cell, 14.93 Å³ per atom, 5.72 g/cm³", "Neighbours: Y has 6 N at 2.46 Å and 12 Y at 3.48 Å [YN₆ octahedron]. N has 6 Y at 2.46 Å.", "Formation energy: −1.892 eV per atom, from hcp Y (space group P6_3/mmc, antiferromagnetic in the lowest state that our search found in B3LYP, unlike the real metal) and N₂ molecules.", "Magnetism: no moments.", "r²SCAN had relaxed the crystal to 14.67 Å³ per atom.", "Band gap (B3LYP): 1.61 eV, indirect, from Γ to X. The least direct gap is 2.06 eV, at X. On this structure r²SCAN's gap is 0.61 eV, and its least direct gap is 1.03 eV."]}, "run_times": {"this_calculation": ["r²SCAN single point, 5 runs (2 atoms): from 1 s (11×11×11 k-mesh) to 2 s (12×12×12 k-mesh) on 4 vCPUs (AMD EPYC), summing to 8 s.", "r²SCAN relaxation (2 atoms, 9×9×9 k-mesh, 4 steps): 4 s on 4 vCPUs (AMD EPYC).", "B3LYP relaxation (2 atoms, 7×7×7 k-mesh, 4 steps): 24 s on 16 vCPUs (AMD EPYC).", "r²SCAN single point with band energies, 2 runs (2 atoms, 9×9×9 k-mesh): 1 s (bands at 12 k-points) and 2 s (bands at 132 k-points) on 4 vCPUs (AMD EPYC).", "B3LYP single point (2 atoms, 8×8×8 k-mesh): 2 s on 16 vCPUs (AMD EPYC).", "B3LYP single point with band energies (2 atoms, 8×8×8 k-mesh, bands at 1 k-point): 4 s on 16 vCPUs (AMD EPYC).", "Together these used 9.0 vCPU-minutes."]}}